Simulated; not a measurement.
{"formula": "TeO2", "space_group": "P4_12_12", "property": "lattice thermal conductivity", "of": {"temperature_K": 300}, "method": {"name": "the phonons' Boltzmann equation with three-phonon, four-phonon and isotope scattering, and wave-like tunnelling between branches, on forces from r²SCAN", "program": "The DFT code, phono3py 4.13 and FourPhonon 1.3, with our own scripts for the force constants", "known_error": "In our test of r²SCAN near 300 K on 44 crystals that are bonded in three dimensions, it lay typically 13% above single crystals' measured values and 50% above polycrystals', and one in ten was off by a factor of 2."}, "notes": ["The conductivity is a mean over directions, for the perfect lattice as it is at 0 K, whether or not that survives to this temperature.", "The force constants were fitted to the forces in 118 randomly displaced supercells, with Born charges found by perturbation theory with r²SCAN.", "The strongest bonds set the cubic forces' share, which says little of a loosely held atom.", "The carriers' medians are weighted by the heat that each mode carries, and that of the free path needn't be the product of the other two. These medians follow whichever modes still carry the heat, so more scattering can raise them.", "Branches are counted from the lowest at each wavevector.", "The phonons' mesh has 847 wavevectors, and a listed mode's share of the heat is that of all its equivalent wavevectors together. The modes nearest Γ also stand for the longer waves that the mesh misses, so their shares, and those of the lowest frequencies, depend on the mesh.", "Tunnelling between branches is in the conductivity, and is left out of the shares of the heat and of the medians. Tunnelling isn't calculated again for any figure in grains, with one isotope or without four-phonon scattering.", "The grains' walls are taken to scatter every phonon.", "Wavevectors q are in the reciprocal axes of the conventional cell.", "The values leave out spin–orbit coupling.", "The remaining notes are on the crystal's structure and ground state.", "The gap in r²SCAN is typically 20 to 30% too narrow, by our tests."], "values": {"conductivity_W_per_m_K": 3.2, "conductivity_by_axis_W_per_m_K": {"a": 3.1, "b": 3.1, "c": 3.4}, "isotopically_pure_conductivity_W_per_m_K": 3.2, "conductivity_in_100_nm_grains_W_per_m_K": 2.6, "lattice_thermal_diffusivity_mm2_per_s": 1.5, "isochoric_heat_capacity_MJ_per_m3_K": 2.19, "heat_carriers": {"median_free_path_nm": 17, "median_speed_km_per_s": 2.1, "median_lifetime_ps": 8.5, "percent_of_heat_capacity_that_carries_half_the_heat": 1.9}, "frequency_below_which_heat_is_carried_cm-1": {"50%": 50, "90%": 240}, "percent_of_heat_by_frequency_cm-1": {"0 to 50": 50, "50 to 100": 31, "100 to 150": 4, "150 to 200": 2, "200 to 250": 3, "250 to 300": 3, "300 to 350": 3, "over 350": 4}, "percent_of_heat_by_branch": {"1": 30, "2": 22, "3": 20, "4": 3, "5": 5, "6": 3, "7 to 36": 18}, "modes_that_carry_the_most_heat": [{"branch": 3, "at": "q = (1/11, 0, 1/7)", "equivalent_wavevectors": 8, "frequency_cm-1": 31, "speed_km_per_s": 3.4, "lifetime_ps": 18, "percent_of_heat": 2.5}, {"branch": 2, "at": "q = (1/11, 0, 0)", "equivalent_wavevectors": 4, "frequency_cm-1": 19, "speed_km_per_s": 3.0, "lifetime_ps": 37, "percent_of_heat": 2.3}, {"branch": 1, "at": "q = (1/11, 0, 0)", "equivalent_wavevectors": 4, "frequency_cm-1": 13, "speed_km_per_s": 2.0, "lifetime_ps": 64, "percent_of_heat": 1.9}, {"branch": 1, "at": "q = (1/11, 0, 1/7)", "equivalent_wavevectors": 8, "frequency_cm-1": 18, "speed_km_per_s": 2.2, "lifetime_ps": 34, "percent_of_heat": 1.9}, {"branch": 3, "at": "q = (1/11, 1/11, 0)", "equivalent_wavevectors": 4, "frequency_cm-1": 36, "speed_km_per_s": 3.8, "lifetime_ps": 21, "percent_of_heat": 1.8}, {"branch": 2, "at": "q = (1/11, 0, 1/7)", "equivalent_wavevectors": 8, "frequency_cm-1": 23, "speed_km_per_s": 2.6, "lifetime_ps": 21, "percent_of_heat": 1.7}, {"branch": 3, "at": "q = (1/11, 0, 0)", "equivalent_wavevectors": 4, "frequency_cm-1": 19, "speed_km_per_s": 3.0, "lifetime_ps": 27, "percent_of_heat": 1.6}, {"branch": 3, "at": "q = (0, 0, 1/7)", "equivalent_wavevectors": 2, "frequency_cm-1": 24, "speed_km_per_s": 3.7, "lifetime_ps": 35, "percent_of_heat": 1.6}], "heat_capacity_weighted_anharmonic_linewidth_percent_of_frequency": 3.2, "cubic_forces_at_classical_thermal_displacements_percent_of_harmonic": 15, "four_phonon_percent_of_heat_carrying_phonons_scattering": 7, "tunnelling_percent_of_conductivity": 11}, "measured": ["Measured: thermal conductivity 3 W/(m K) (paratellurite, single crystal).", "Measured: thermal conductivity 3 W/(m K) (paratellurite, in the basal plane)."], "structure": {"cell": {"a": 4.845, "c": 7.704}, "sites": [["Te", "4a", 0.0299, 0.0299, 0], ["O", "8b", 0.1389, 0.262, 0.184]], "relaxed_in": "r²SCAN", "starting_structure": "a calculated one from the Materials Project"}, "ground_state": {"method": "r²SCAN", "program": "dft", "energy_above_hull_meV_per_atom": 0, "magnetic_order": "none"}, "notes_on_the_results": {"notes": ["The conductivity would be 7% higher without four-phonon scattering, and unchanged in the relaxation-time approximation.", "Our own correction for the longest sound waves, which phono3py's mesh samples poorly, gives 8% of the conductivity.", "A separate calculation of its harmonic spectrum, by frozen waves, found no imaginary mode at its own wavevectors.", "The remaining notes are on the crystal's structure and ground state.", "The crystal's relaxation began in space group P2_12_12_1 with 12 atoms in the primitive cell, and ended within 0.03 Å of the higher symmetry of space group P4_12_12."]}, "run_times": {"this_property": ["Drawing of randomly displaced supercells: 2 s on 4 vCPUs (Intel Xeon).", "r²SCAN single point, 56 runs: from 9 s (48 atoms, 4 k-points) to 21 s (60 atoms, 4 k-points) on 4 vCPUs (AMD EPYC), summing to 14 min.", "r²SCAN single point, 66 runs: from 6 s (48 atoms, 2×2×2 k-mesh) to 14 s (60 atoms, 2×2×2 k-mesh) on 16 vCPUs (AMD EPYC), summing to 10 min.", "r²SCAN DFPT permittivity and Born charges with their ground state (12 atoms, 75 k-points, 75-point k-mesh for the density and further k-points of its own for the field's response): 7 s on 16 vCPUs (AMD EPYC).", "phono3py and FourPhonon, phonon Boltzmann transport with three-phonon scattering and randomly sampled four-phonon processes, after a fit of force constants to given forces (12 atoms, 847 three-phonon q-points): 3.8 min on 16 vCPUs (Intel Xeon).", "Together these used 4.8 vCPU-hours."]}}